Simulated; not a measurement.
{"formula": "BaAcNpO6", "space_group": "P-31c", "property": "refractive index and optical absorption", "method": {"name": "r²SCAN by independent particles, moved to HSE06's gap, without excitons, local fields, phonons or spin–orbit coupling", "program": "dft", "known_error": "In our tests on 54 crystals with direct gaps over 1.2 eV, it missed the refractive index measured below the gap by 3% on average, while Abbe numbers were about a quarter too high, and absorption near the edge was often only half the measured."}, "notes": ["The onsets share the error of HSE06's gap. In our three tests on gaps that end in an empty f level, HSE06 without spin–orbit coupling lay 0 to 1.1 eV above the measured optical gap.", "The remaining notes are on the crystal's structure and ground state.", "Where empty 5f levels set the gap, that in r²SCAN can be far narrower than a hybrid functional's, and we haven't tested it against measurement.", "With spin–orbit coupling a gap in r²SCAN is usually too narrow, so it needn't be nearer the real one than the gap without."], "caution": "Some of these results are doubtful; see the notes after them.", "values": {"refractive_index_at_long_wavelengths": 1.98, "electronic_permittivity": 3.91, "refractive_index_at_589_nm": 2.04, "refractive_index_at_589_nm_by_polarisation": {"across c": 2.09, "along c": 1.93}, "birefringence_at_long_wavelengths": 0.141, "birefringence_at_589_nm": 0.154, "abbe_number": 21, "onset_of_direct_absorption_at_1_per_μm_eV": 3.34, "onset_above_band_gap_eV": 0.25, "onset_of_direct_absorption_at_10_per_μm_eV": 4.25, "direct_absorption_at_589_nm_per_μm": 0, "efficiency_of_an_ideal_solar_cell_0.5_μm_thick_by_direct_absorption_percent": 1.9}, "structure": {"cell": {"a": 6.281, "c": 9.809}, "sites": [["Ba", "2b", 0, 0, 0], ["Ac", "2c", "1/3", "2/3", 0.25], ["Np", "2d", "2/3", "1/3", 0.25], ["O", "12i", 0.0554, 0.3996, 0.6411]], "relaxed_in": "r²SCAN", "starting_structure": "a calculated one from the Alexandria database"}, "ground_state": {"method": "r²SCAN", "program": "dft", "energy_above_hull_meV_per_atom": 109, "magnetic_order": "none"}, "notes_on_the_results": {"notes": ["Every transition is moved up by 1.69 eV, which makes the least direct gap 3.10 eV, as in HSE06. That is also its band gap.", "The transition across r²SCAN's least direct gap, at M, is forbidden or nearly so: its Kane energy 2|p|²/m is under 0.01 eV. No transition at that point up to 3.0 eV higher has a mean Kane energy of 1 eV.", "Some polarisation reaches 1 per μm at 3.26 eV, and at 3.38 eV all of them do, a spread of 0.12 eV. By axis, it is first reached at 3.38 eV across c and 3.26 eV along c.", "Up to 10 eV, the mean ε₂, smoothed by 0.1 eV, has peaks of 5.1 at 4.7 eV, 2.6 at 6.3 eV, 6.1 at 7.3 eV and 5.0 at 8.7 eV.", "Sunlight (AM1.5G) offers 1.4 mA/cm² above the band gap of 3.10 eV, of which a film 500 nm thick on a mirror, with no reflection at its front, absorbs 0.7. With only the radiative loss of a perfect absorber with that gap, a film's efficiency would be 1.9%. That is as uncertain as the absorption near the edge.", "The shift exceeds the gap that it corrects, so the strength of the absorption near the edge is uncertain. With an empty 5f shell, the real absorption can begin far under HSE06's gap. UO₃'s begins about 1 eV under it (Wei et al., Chem. Sci. 16, 6744, 2025), and uranyl salts absorb from 2.5 eV (Skrodzki et al., Sci. Rep. 8, 11629, 2018), though our HSE06 gives UO₂F₂ a gap of 5.0 eV. If p, d or f levels of Np form a band edge, spin–orbit coupling mixes them, which can brighten a weak or forbidden transition, though not one that parity forbids, and can shrink the spread between polarisations. r²SCAN misplaces the f levels of Np, so the transitions from or to them are unreliable.", "Spin–orbit coupling, which is left out, narrows the least direct gap by 0.33 eV, and may move the onsets by as much. A solar cell's efficiency could be far from this one."]}, "run_times": {"this_property": ["HSE06 single point with band energies (18 atoms, 48 k-points, bands at 3 k-points): 3.6 min on 32 vCPUs (Intel Xeon).", "r²SCAN single point with independent-particle optics, 2 runs (18 atoms, 75 k-points): 27 s (1 k-point for the optics, 83 empty bands) and 12 min (124 empty bands, k·p interpolation between the k-points) on 4 vCPUs (Intel Xeon).", "Together these used 2.8 vCPU-hours."]}}